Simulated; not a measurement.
{"formula": "SrI2", "space_group": "Pnma", "property": "refractive index and optical absorption", "method": {"name": "r²SCAN+rVV10 by independent particles, moved to HSE06's gap, without excitons, local fields, phonons or spin–orbit coupling", "program": "dft", "known_error": "In our tests on 54 crystals with direct gaps over 1.2 eV, it missed the refractive index measured below the gap by 3% on average, while Abbe numbers were about a quarter too high, and absorption near the edge was often only half the measured."}, "notes": ["If p, d or f levels of I form a band edge, spin–orbit coupling mixes them, which can brighten a weak or forbidden transition, though not one that parity forbids.", "The onsets rest on HSE06's gap, which is too narrow in such halides, and leave out excitons, which lower a real edge and so take back part of that error. In our tests on five, that gap lay from 1.5 eV under the measured edge of absorption to 0.3 above it.", "The remaining notes are on the crystal's structure and ground state.", "The gap of a halide in r²SCAN+rVV10 is typically 25 to 35% too narrow, by our tests.", "With spin–orbit coupling a gap in r²SCAN+rVV10 is usually too narrow, so it needn't be nearer the real one than the gap without."], "caution": "Some of these results are doubtful; see the notes after them.", "structure": {"cell": {"a": 12.339, "b": 4.886, "c": 8.42}, "sites": [["Sr", "4c", 0.1712, 0.25, 0.13], ["I", "4c", 0.3808, 0.25, 0.8816], ["I", "4c", 0.3931, 0.25, 0.3726]], "relaxed_in": "r²SCAN+rVV10", "starting_structure": "a measured one from the Crystallography Open Database"}, "values": {"refractive_index_at_long_wavelengths": 1.93, "electronic_permittivity": 3.74, "refractive_index_at_589_nm": 1.99, "refractive_index_at_589_nm_by_polarisation": {"along a": 1.99, "along b": 1.97, "along c": 2.0}, "birefringence_at_long_wavelengths": 0.025, "birefringence_at_589_nm": 0.029, "abbe_number": 25, "onset_of_direct_absorption_at_1_per_μm_eV": 5.07, "onset_above_band_gap_eV": 0.37, "onset_of_direct_absorption_at_10_per_μm_eV": 5.28, "direct_absorption_at_589_nm_per_μm": 0, "efficiency_of_an_ideal_solar_cell_0.5_μm_thick_by_direct_absorption_percent": 0.0}, "measured": ["Measured on SrI2 (Pbca): refractive index 2.05 (at 435 nm, Eu-doped scintillator, at emission maximum).", "Measured on SrI2 (Pbca): refractive index 2.05 (at 435 nm, Eu-doped)."], "ground_state": {"method": "r²SCAN+rVV10", "program": "dft", "energy_above_hull_meV_per_atom": 0, "magnetic_order": "none"}, "notes_on_the_results": {"notes": ["Every transition is moved up by 0.57 eV, which makes the least direct gap 4.70 eV, as in HSE06. That is also its band gap.", "The transition across r²SCAN+rVV10's least direct gap, at Γ, is forbidden or nearly so: its Kane energy 2|p|²/m is under 0.01 eV. The first transition at that point whose mean Kane energy is 1 eV or more lies 0.47 eV higher.", "Direct absorption that is under 1 per μm, but can still matter in a thick piece, begins at the least direct gap of 4.70 eV.", "The polarisations' onsets lie close together: their spread, from where one reaches 1 per μm to where all do, is 0.07 eV.", "Up to 12 eV, the mean ε₂, smoothed, has a peak of 8.5 at 6.7 eV.", "Spin–orbit coupling, which is left out, narrows the least direct gap by 0.23 eV, and may move the onsets by as much."]}, "run_times": {"this_property": ["HSE06 single point with band energies (12 atoms, 18 k-points, bands at 8 k-points): 51 s on 16 vCPUs (AMD EPYC).", "r²SCAN+rVV10 single point with independent-particle optics, 2 runs (12 atoms, 36 k-points): 45 s (1 k-point for the optics, 58 empty bands) and 9.6 min (104 empty bands) on 4 vCPUs (AMD EPYC).", "Together these used 55 vCPU-minutes."]}}